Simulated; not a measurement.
{"material": "amorphous SiO₂/largely crystalline HfO₂ with an oxide layer of 50% Ag and 50% Dy", "family": "dipole layers between amorphous silica and largely crystalline hafnia", "design": {"dopant": "Ag", "codopant": "Dy", "share": 50}, "added_cations_1e14_per_cm2": {"Ag": 3.63, "Dy": 3.63}, "method": "Learned potentials made this structure. NEP89 quenched the two films, and PET-MAD relaxed them, and then, with every mass set to 25 u, melted the middle of the stack at 5000 K, held it at 3200 K for 4.5 ps, cooled it to 1400 K in 9 ps and then to 100 K, and relaxed it. r²SCAN in our DFT code at 500 eV (PAW, Γ point, dipole correction) then relaxed it for up to 12 steps, towards 0.12 eV/Å. Atoms tagged 0 stayed where the potentials put them, and those tagged 2 moved as one body. The undoped stacks' and crystalline oxides' values were calculated beforehand in our DFT code, with the same PAW files. A threshold shift is the vacuum step of a blank, which is the same stack with a layer of HfO₂, less this stack's. The learned potential is poor for open 4f shells, so it melted Y in place of Dy, and only the DFT relaxation tells the two apart. There Dy is trivalent, with its 4f electrons held in the core, so their levels are left out of the gap.", "check_against_measurements": "This method missed its check: for six elements, differences between mean shifts were 0.32 V off, where 0.25 was allowed and predicting no change gives 0.44. That supports a large change's direction, and not its size. The other quantities are unchecked. No measured shift was compared for Ag. Measured with Dy alone, in other stacks: about −0.25 V from a 1 nm cap, of which an unknown share reached the interface (Van Elshocht et al., Journal of Vacuum Science and Technology B 27, 209, 2009).", "limits": "There is no silicon channel, gate metal or fixed charge, and the layer was put at the interface by hand. The potentials have no explicit long-range electrostatics. PET-MAD's energies favour large dipoles more than r²SCAN's do, so it probably exaggerates differences between layers. The slab's free faces can set its gap. The melt's height is fixed by an assumed volume for each oxide, which the added thickness mostly repeats.", "note": "This is one small glass. Its step scatters from glass to glass by 0.6 to 1.2 V, depending on the layer, so only the mean of many is a prediction. A state's shares are as our DFT code divides it among the atoms, and another division would give other shares.", "caution": "Some of these results are doubtful; see the notes after them.", "zero_of_the_shifts": "The blank only adds HfO₂ to HfO₂, which should shift nothing, yet its vacuum step lies 0.26 ± 0.05 V from that of the stack with no layer, for an unknown cause. So the zero of these shifts is unsure by about that much, and those from the blank were mostly more negative than the measured ones.", "threshold_shift_of_all_cells_V": {"mean": -0.834, "standard_error": 0.084, "cells": 120, "mean_from_the_stack_with_no_layer": -0.566}, "r2SCAN": {"vacuum_step_hafnia_less_silica_eV": 0.368, "slab_gap_eV": 2.959, "highest_filled_state_shares": {"O": 0.42, "Si": 0.01, "Hf": 0.03, "Ag": 0.55, "Dy": 0.0}, "lowest_empty_state_shares": {"O": 0.49, "Si": 0.04, "Hf": 0.06, "Ag": 0.36, "Dy": 0.05}, "threshold_shift_V": -1.764, "largest_force_left_eV_per_angstrom": 0.228, "dopants": {"Ag": {"effective_coordination_number": 3.79, "oxygen_bond_angstrom": 2.38, "share_of_its_oxygens_on_Si": 0.27, "share_of_its_oxygens_on_Hf": 0.8}, "Dy": {"effective_coordination_number": 4.19, "oxygen_bond_angstrom": 2.2, "share_of_its_oxygens_on_Si": 0.71, "share_of_its_oxygens_on_Hf": 0.29}}, "Si_O_Si_bridges": 41, "oxygens_on_one_Si": 14, "O_O_bonds": 0}, "structure_from_the_learned_potentials": {"cell_angstrom": [10.5, 10.5, 29.0], "elements": "O O Si O Si O O O O O Si Si O O O O O O O Si O O Si O O O O O Si O O O O Si O Si O Si O O Si O O O Si O O O Si O Si Si Si Si Si O O O O O O O O O Si Si Si Si O Si O Si O O O Hf O O O O O O O Hf Hf O O O O O Hf Hf O O O O O O Hf Hf O O Hf O Hf O O Hf Hf O Hf Hf O O Hf O Hf O O Hf O O O O O O Hf O Hf O O Hf O O O Hf O Hf Hf O O Hf Hf O O Ag Dy Dy O Ag Dy O O Ag Ag O O Dy O O", "tags": "1110110010000111110001001100101010111010100110110100000000110000011111112122121211122221112122111121111112211221122212222121222211221112112221121111111111111111", "positions_angstrom": [[2.888, 3.597, 11.819], [10.227, 4.479, 9.633], [1.264, 0.728, 9.31], [2.556, 7.418, 8.729], [3.516, 10.155, 12.982], [7.157, 9.593, 12.875], [2.048, 0.667, 7.902], [3.734, 3.728, 5.968], [1.365, 9.666, 9.821], [0.396, 8.59, 7.684], [4.088, 7.032, 8.379], [5.14, 9.681, 6.85], [4.251, 5.845, 7.291], [9.083, 0.761, 13.493], [4.72, 2.037, 10.854], [0.924, 5.292, 11.908], [0.146, 7.31, 9.863], [3.27, 6.255, 11.661], [7.866, 5.01, 7.58], [4.957, 4.532, 6.653], [5.914, 10.472, 8.051], [8.351, 10.376, 9.013], [1.022, 4.642, 8.542], [4.654, 8.32, 7.589], [8.022, 1.707, 10.816], [6.617, 8.886, 10.286], [7.579, 8.41, 7.88], [7.849, 2.363, 8.319], [9.024, 2.371, 13.328], [9.134, 9.117, 5.808], [9.828, 3.08, 14.546], [1.551, 3.405, 7.63], [7.261, 4.479, 9.844], [1.189, 8.236, 9.033], [4.72, 9.914, 11.886], [2.378, 4.971, 11.225], [5.616, 7.54, 12.177], [7.139, 3.821, 8.399], [5.597, 5.038, 11.906], [9.204, 5.132, 5.436], [0.695, 2.769, 15.375], [6.347, 9.361, 5.774], [3.873, 10.435, 6.177], [2.23, 4.933, 9.592], [6.076, 9.086, 11.829], [7.524, 7.031, 5.693], [5.87, 4.966, 17.578], [10.291, 1.406, 9.208], [2.306, 0.413, 6.318], [2.106, 1.763, 10.181], [7.704, 5.474, 6.031], [7.001, 9.549, 8.874], [0.225, 5.644, 5.824], [2.143, 3.384, 6.088], [7.676, 8.526, 6.255], [5.615, 3.677, 7.87], [6.231, 4.824, 5.624], [2.024, 1.841, 5.585], [4.948, 6.664, 9.719], [9.863, 3.074, 12.031], [0.423, 7.21, 5.368], [0.58, 5.734, 7.418], [1.295, 9.807, 5.653], [1.266, 4.502, 5.26], [0.193, 8.676, 6.093], [4.886, 6.321, 11.336], [10.065, 4.509, 11.378], [8.668, 1.405, 9.414], [8.92, 5.612, 11.601], [8.676, 9.667, 13.588], [9.677, 8.778, 12.708], [3.209, 2.069, 11.319], [9.175, 6.944, 21.906], [3.979, 1.943, 16.464], [7.425, 9.696, 23.679], [5.678, 8.407, 23.3], [2.276, 5.825, 17.854], [2.179, 4.424, 21.716], [3.976, 5.479, 20.063], [3.929, 2.014, 23.738], [2.126, 0.78, 17.931], [4.059, 0.356, 20.102], [7.153, 2.598, 16.398], [9.181, 3.165, 23.304], [0.426, 0.58, 22.205], [5.683, 4.415, 21.719], [0.431, 2.014, 23.733], [4.1, 6.314, 15.919], [5.674, 0.303, 17.976], [1.201, 1.226, 15.1], [9.176, 8.408, 23.298], [9.043, 9.62, 19.445], [3.922, 9.698, 23.674], [7.426, 7.256, 23.726], [7.38, 8.481, 19.422], [0.263, 0.288, 20.048], [0.384, 3.418, 19.545], [5.631, 2.68, 19.171], [7.427, 5.825, 22.2], [4.025, 1.568, 18.521], [7.426, 5.587, 20.103], [0.254, 7.18, 15.106], [5.713, 9.474, 19.585], [0.443, 5.918, 20.084], [9.261, 7.522, 16.244], [3.924, 7.258, 23.726], [3.927, 4.453, 23.671], [2.068, 4.771, 19.579], [0.391, 1.692, 18.513], [0.422, 9.699, 23.67], [3.925, 5.827, 22.2], [7.626, 4.546, 16.772], [8.108, 3.457, 18.651], [7.431, 2.012, 23.74], [3.927, 0.58, 22.212], [0.428, 4.454, 23.667], [2.758, 0.397, 15.889], [5.681, 9.666, 21.721], [2.178, 6.946, 21.902], [5.681, 3.162, 23.306], [2.18, 1.694, 21.917], [9.094, 0.759, 18.093], [5.676, 6.94, 21.909], [7.396, 0.482, 20.035], [2.174, 9.67, 21.716], [9.179, 4.419, 21.716], [2.18, 3.166, 23.302], [5.68, 1.691, 21.924], [7.262, 1.652, 18.202], [1.897, 3.806, 15.126], [9.178, 1.694, 21.92], [7.428, 0.577, 22.213], [9.097, 5.696, 17.685], [7.494, 2.898, 13.349], [0.226, 2.845, 16.916], [2.176, 8.41, 23.295], [3.019, 3.329, 18.565], [5.739, 4.633, 19.557], [0.426, 5.829, 22.194], [7.431, 4.452, 23.674], [9.171, 9.669, 21.719], [9.28, 4.875, 19.513], [3.295, 7.449, 17.279], [0.427, 7.258, 23.722], [7.832, 6.094, 15.506], [2.102, 9.256, 19.482], [0.835, 7.59, 13.109], [6.464, 3.059, 11.431], [2.844, 1.059, 12.523], [6.018, 1.384, 14.857], [8.706, 6.371, 9.627], [9.759, 8.519, 17.948], [4.175, 10.469, 14.449], [7.32, 5.466, 13.513], [5.176, 7.1, 14.329], [8.538, 9.067, 15.097], [2.523, 9.001, 16.43], [3.416, 4.255, 16.488], [4.371, 8.214, 18.743], [2.486, 8.943, 13.084]]}, "structure_after_r2SCAN": {"cell_angstrom": [10.5, 10.5, 29.0], "elements": "O O Si O Si O O O O O Si Si O O O O O O O Si O O Si O O O O O Si O O O O Si O Si O Si O O Si O O O Si O O O Si O Si Si Si Si Si O O O O O O O O O Si Si Si Si O Si O Si O O O Hf O O O O O O O Hf Hf O O O O O Hf Hf O O O O O O Hf Hf O O Hf O Hf O O Hf Hf O Hf Hf O O Hf O Hf O O Hf O O O O O O Hf O Hf O O Hf O O O Hf O Hf Hf O O Hf Hf O O Ag Dy Dy O Ag Dy O O Ag Ag O O Dy O O", "tags": "1110110010000111110001001100101010111010100110110100000000110000011111112122121211122221112122111121111112211221122212222121222211221112112221121111111111111111", "positions_angstrom": [[2.979, 3.594, 11.776], [10.229, 4.489, 9.593], [1.254, 0.722, 9.31], [2.556, 7.418, 8.729], [3.938, 10.345, 13.135], [7.756, 9.199, 12.716], [2.048, 0.667, 7.902], [3.734, 3.728, 5.968], [1.367, 9.664, 9.815], [0.396, 8.59, 7.684], [4.088, 7.032, 8.379], [5.14, 9.681, 6.85], [4.251, 5.845, 7.291], [9.242, 0.864, 13.404], [4.737, 2.088, 10.596], [0.965, 5.271, 11.877], [0.119, 7.296, 9.803], [3.292, 6.274, 11.705], [7.866, 5.01, 7.58], [4.957, 4.532, 6.653], [5.914, 10.472, 8.051], [8.349, 10.383, 8.992], [1.022, 4.642, 8.542], [4.654, 8.32, 7.589], [8.004, 1.699, 10.807], [6.666, 8.873, 10.288], [7.579, 8.41, 7.88], [7.849, 2.363, 8.319], [9.12, 2.462, 13.221], [9.134, 9.117, 5.808], [9.841, 3.403, 14.357], [1.551, 3.405, 7.63], [7.268, 4.469, 9.842], [1.189, 8.236, 9.033], [5.338, 10.192, 12.271], [2.422, 4.977, 11.222], [5.617, 7.621, 12.2], [7.139, 3.821, 8.399], [5.638, 5.083, 11.904], [9.204, 5.132, 5.436], [0.788, 3.459, 15.095], [6.347, 9.361, 5.774], [3.873, 10.435, 6.177], [2.243, 4.934, 9.587], [6.381, 9.037, 11.914], [7.524, 7.031, 5.693], [6.107, 5.768, 17.451], [10.283, 1.4, 9.177], [2.306, 0.413, 6.318], [2.061, 1.762, 10.208], [7.704, 5.474, 6.031], [7.001, 9.549, 8.874], [0.225, 5.644, 5.824], [2.143, 3.384, 6.088], [7.676, 8.526, 6.255], [5.615, 3.677, 7.87], [6.231, 4.824, 5.624], [2.024, 1.841, 5.585], [4.932, 6.683, 9.735], [9.921, 3.072, 11.888], [0.423, 7.21, 5.368], [0.58, 5.734, 7.418], [1.295, 9.807, 5.653], [1.266, 4.502, 5.26], [0.193, 8.676, 6.093], [4.922, 6.389, 11.385], [10.112, 4.545, 11.317], [8.665, 1.406, 9.41], [8.942, 5.613, 11.551], [9.102, 9.724, 13.577], [10.381, 8.932, 13.001], [3.282, 2.074, 11.213], [9.269, 7.701, 21.758], [4.038, 2.787, 16.295], [7.52, 10.454, 23.531], [5.772, 9.165, 23.152], [2.358, 6.574, 17.706], [2.274, 5.181, 21.568], [4.064, 6.343, 19.944], [4.024, 2.771, 23.59], [2.247, 1.664, 17.821], [4.168, 1.146, 19.926], [7.248, 3.288, 16.287], [9.276, 3.922, 23.156], [0.521, 1.337, 22.057], [5.778, 5.173, 21.571], [0.525, 2.771, 23.585], [4.054, 7.018, 15.617], [5.76, 1.07, 17.808], [1.47, 2.002, 14.796], [9.27, 9.166, 23.15], [9.152, 10.339, 19.353], [4.017, 10.455, 23.526], [7.521, 8.013, 23.578], [7.464, 9.267, 19.167], [0.336, 1.11, 19.907], [0.598, 4.14, 19.37], [5.854, 3.453, 19.025], [7.521, 6.582, 22.051], [4.192, 2.397, 18.372], [7.521, 6.219, 19.936], [0.862, 7.653, 15.543], [5.765, 10.213, 19.395], [0.531, 6.638, 19.944], [9.697, 8.047, 16.42], [4.019, 8.015, 23.577], [4.021, 5.21, 23.523], [2.201, 5.556, 19.454], [0.438, 2.435, 18.336], [0.517, 10.456, 23.522], [4.02, 6.584, 22.051], [7.813, 5.183, 16.681], [8.488, 4.027, 18.44], [7.526, 2.769, 23.592], [4.022, 1.337, 22.064], [0.523, 5.212, 23.519], [2.874, 1.167, 15.81], [5.775, 10.424, 21.573], [2.272, 7.704, 21.754], [5.776, 3.919, 23.158], [2.274, 2.451, 21.769], [9.208, 1.359, 17.885], [5.771, 7.698, 21.761], [7.502, 1.222, 19.894], [2.269, 10.427, 21.568], [9.274, 5.176, 21.568], [2.274, 3.923, 23.154], [5.775, 2.448, 21.776], [7.414, 2.331, 18.079], [1.799, 4.679, 14.749], [9.272, 2.452, 21.772], [7.523, 1.334, 22.064], [9.25, 6.383, 17.62], [7.57, 2.951, 13.266], [0.464, 3.574, 16.673], [2.27, 9.167, 23.147], [3.347, 4.228, 18.452], [5.767, 5.408, 19.403], [0.521, 6.586, 22.046], [7.526, 5.21, 23.526], [9.266, 10.427, 21.571], [9.416, 5.51, 19.446], [3.306, 8.194, 17.02], [0.522, 8.016, 23.573], [8.2, 6.59, 15.301], [2.136, 9.995, 19.29], [1.464, 7.658, 13.514], [6.435, 3.082, 11.394], [3.105, 1.032, 12.423], [6.08, 1.96, 14.835], [8.69, 6.4, 9.614], [10.09, 9.159, 18.031], [4.363, 10.957, 14.587], [7.59, 5.386, 13.527], [6.089, 7.281, 14.921], [8.855, 9.375, 15.14], [2.465, 9.836, 16.428], [3.301, 5.015, 16.27], [4.473, 8.966, 18.434], [3.08, 9.012, 13.262]]}, "notes_on_the_results": {"known_limit": "Where our DFT code holds a lanthanide's 4f shell in the core, it uses pslibrary's PAW files with an added f projector. That projector was set by agreement with VASP, so a repeat in VASP isn't wholly independent. "}, "run_times": ["melt and quench of 2 cells with the learned potential PET-MAD, 64 runs (160 atoms): 2,062 to 4,887 s each on 4 vCPUs (AMD EPYC, Intel Xeon).", "r²SCAN relaxation in our DFT code, 120 runs (160 atoms): 135 to 909 s each on 16 vCPUs (AMD EPYC, Intel Xeon).", "HSE06 single point in our DFT code, 3 runs (160 atoms): 547 to 818 s each on 16 vCPUs (AMD EPYC)."]}